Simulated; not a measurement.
{"formula": "TiTaNb14", "space_group": "Cmmm", "property": "plasma frequency and Fermi velocity", "method": {"name": "r²SCAN", "program": "The DFT code and BoltzTraP2 26.3.1", "known_error": "In our tests on 28 metals, its plasma frequencies missed the measured ones by 13% in the median and were mostly too high, most of all in the magnets Fe and FeSn, at 1.7 and 2.6 times the measured."}, "notes": ["BoltzTraP2 interpolated the bands from 6636 irreducible k-points. The sums over the Fermi surface are at 300 K, without spin–orbit coupling. The plasma frequency is Drude's, unscreened. All electrons are taken to have one mean free path λ, which isn't calculated. Correlations that make electrons heavier are left out."], "values": {"plasma_frequency_eV": 6.28, "rms_fermi_velocity_1e5_m_per_s": 4.36, "resistivity_times_mean_free_path_1e-16_ohm_m2": 6.02, "lowest_plasma_frequency_eV": 5.48, "highest_plasma_frequency_eV": 7.3, "resistivity_times_mean_free_path_along_best_axis_1e-16_ohm_m2": 4.47, "resistivity_times_mean_free_path_along_worst_axis_1e-16_ohm_m2": 8.09}, "structure": {"cell": {"a": 6.609, "b": 9.334, "c": 9.314}, "sites": [["Ti", "2a", 0, 0, 0], ["Ta", "2b", 0.5, 0, 0], ["Nb", "2c", 0.5, 0, 0.5], ["Nb", "2d", 0, 0, 0.5], ["Nb", "4e", 0.25, 0.25, 0], ["Nb", "4f", 0.25, 0.25, 0.5], ["Nb", "8n", 0, 0.2486, 0.2449], ["Nb", "8o", 0.2506, 0, 0.2526]], "relaxed_in": "r²SCAN", "starting_structure": "a calculated one from the Alexandria database"}, "ground_state": {"method": "r²SCAN", "program": "dft", "energy_above_hull_meV_per_atom": 8, "magnetic_order": "none"}, "notes_on_the_results": {"notes": ["The plasma frequency is 7.30 eV along a, 5.93 along b and 5.48 along c, with a root mean square of 6.28. On their own k-mesh, these sums have 1.43 states per eV and atom at the Fermi level.", "The resistivity times λ is 4.47 × 10⁻¹⁶ Ω m² along a, 6.64 along b and 8.09 along c, with a harmonic mean of 6.02."]}, "run_times": {"this_property": ["r²SCAN single point with band energies, 21 runs (16 atoms, 144 k-points): from 18 s (bands at 55 k-points) to 1.9 min (bands at 830 k-points) on 16 vCPUs, summing to 20 min.", "BoltzTraP2, band interpolation and Boltzmann transport, 5 runs (16 atoms): from 5 s (19 bands, 55 irreducible k-points) to 35 s (18 bands, 2,316 irreducible k-points) on 4 vCPUs (Intel Xeon), summing to 65 s.", "BoltzTraP2, band interpolation and Boltzmann transport (16 atoms, 19 bands, 6,636 irreducible k-points): 3.3 min on 32 vCPUs (AMD EPYC).", "Together these used 7.3 vCPU-hours."]}}